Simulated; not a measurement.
{"formula": "ZrAsO4", "space_group": "Cm", "property": "band gap under pressure", "method": {"name": "r²SCAN, from cells of slightly less and more volume with the shape and atoms relaxed, at 0 K", "program": "dft", "known_error": "In our tests of r²SCAN on nine mostly stiff crystals without moments, the gap's dE/d ln V was on average 1.0 eV from the measured one and its dE/dP 7 meV per GPa, though a soft crystal's error per GPa can be many times that."}, "notes": ["The remaining notes are on the crystal's structure and ground state.", "The gap in r²SCAN is typically 20 to 30% too narrow, by our tests."], "caution": "Some of these results are doubtful; see the notes after them.", "structure": {"cell": {"a": 8.721, "b": 6.669, "c": 6.525, "beta": 109.68}, "sites": [["Zr", "2a", 0, 0, 0], ["Zr", "2a", 0.4659, 0, 0.1937], ["As", "2a", 0.5447, 0, 0.7677], ["As", "2a", 0.9133, 0, 0.4271], ["O", "2a", 0.0278, 0, 0.689], ["O", "2a", 0.238, 0, 0.1572], ["O", "2a", 0.7157, 0, 0.3925], ["O", "2a", 0.7508, 0, 0.8863], ["O", "4b", 0.4712, 0.3129, 0.2909], ["O", "4b", 0.4924, 0.1815, 0.9395]], "relaxed_in": "r²SCAN", "starting_structure": "a calculated one from the Open Quantum Materials Database"}, "values": {"gap_slope_with_pressure_meV_per_GPa": null, "gap_slope_with_log_volume_eV": null, "least_direct_gap_slope_with_log_volume_eV": -1.61, "hydrostatic_bulk_modulus_GPa": 63.7}, "ground_state": {"method": "r²SCAN", "program": "dft", "energy_above_hull_meV_per_atom": 45, "band_gap_eV": 4.39, "magnetic_order": "none"}, "notes_on_the_results": {"notes": ["With 2% less and more volume (steps of 0.02 in ln V), and the shape and atoms relaxed, the pressure changes by +1.26 and −1.28 GPa, which is a bulk modulus of 63.7 GPa. Each 1% of volume changes a by 0.31%, b by 0.17% and c by 0.32%, and the angles too.", "The r²SCAN gap changes by +33 meV when squeezed and by −43 meV when stretched. Those make no single slope. The squeezed side alone gives a dE/d ln V of −1.67 eV and the stretched side −2.15, and neither counts as a result.", "The least direct gap changes by +28 meV when squeezed and by −36 meV when stretched, so its dE/d ln V is −1.61 eV and its dE/dP is 25.3 meV per GPa."]}, "run_times": {"this_property": ["r²SCAN relaxation in a fixed cell, 7 runs (12 atoms, 245 k-points): from 17 s (4 steps) to 38 s (7 steps) on 16 vCPUs (AMD EPYC), summing to 2.8 min.", "r²SCAN single point with band energies, 3 runs (12 atoms, 48 k-points): from 18 s (bands at 84 k-points) to 19 s (bands at 82 k-points) on 4 vCPUs (AMD EPYC), summing to 56 s.", "Together these used 49 vCPU-minutes."]}}